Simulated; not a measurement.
{"material": "amorphous Hf₀.₉Al₀.₁O₁.₉₅ on InAlAs₂", "family": "amorphous insulators on silicon, germanium and other cubic channels", "design": {"channel": "InAlAs2", "host": "Hf", "guest": "Al", "share": 0.1, "nitrogen": 0}, "what": "one cell of amorphous Hf₀.₉Al₀.₁O₁.₉₅", "formula": "Al4Hf31O68", "method": "Quenched from the melt with the learned potential PET-MAD, which also gave the vibrations, and relaxed with its cell in r²SCAN (our DFT code). The gap with vibrations is from one snapshot, so its difference from the gap at rest is noisy. A gap is at Γ. It passes over one filled level for every 20 anions, and up to as many empty ones that are spread over fewer than ten atoms. The optical permittivity is from r²SCAN in VASP.", "check_against_measurements": {"summary": "This method failed its check, against internal photoemission from one group on 12 channels and photoemission from seven groups on silicon. Between channels, a change in the insulator's conduction edge over the channel's valence edge was 0.68 eV off (root mean square), where 0.5 was allowed and predicting no change gives 0.70. A change of insulator was 0.69 eV off for electrons, against 0.64, and 0.87 for holes, against 0.92. Without silica, both were about twice as far off as predicting no change. Against internal photoemission, the conduction edges of insulators other than silica lay 0.5 eV too low on silicon, on average, and 0.5 eV too high on germanium. Barriers for holes were 0.7 eV too high on average, and Al₂O₃'s and HfO₂'s on silicon 0.9 to 2.3 eV too high. Nine of the alloy channels weren't compared, SiGe among them. The channel's gap, which the barrier for electrons subtracts, is unchecked, as are the density, the permittivity and the bonds.", "properties": {}}, "caveats": ["By our own rule, a cell is partly crystallised if its cations' strongest Bragg peak is over half a perfect crystal's. Glassy ones have 0.15 to 0.4 of it, and some lie between.", "The hybrid's gaps of these glasses can miss those of real films by about 2 eV either way. Silica's is 9.9 eV against a measured 8.9 (Afanas'ev and Stesmans, 2000)."], "quench_ps": 14.1, "partly_crystallised": false, "density_g_cm3": 8.626, "optical_permittivity_zz": 4.134, "gap_ev": {"r2scan": 4.695, "hse06": 5.797, "dielectric_dependent_pbe0": 6.482, "dielectric_dependent_pbe0_with_vibrations": 6.07}, "cations": {"Al": {"anions_around": 4.75, "median_bond_angstrom": 1.837}, "Hf": {"anions_around": 6.419, "median_bond_angstrom": 2.112}}, "largest_force_left_ev_angstrom": 0.04, "structure_from_learned_potential": {"lattice_angstrom": [[10.914, 0.0, 0.0], [0.0, 10.914, 0.0], [0.0, 0.0, 10.914]], "sites_fractional": [["O", 0.6304, 0.6241, 0.4966], ["Hf", 0.9195, 0.5708, 0.6709], ["Hf", 0.4341, 0.7458, 0.6278], ["Hf", 0.2143, 0.8952, 0.0473], ["O", 0.8133, 0.3795, 0.8886], ["O", 0.3704, 0.8062, 0.1208], ["O", 0.6336, 0.1779, 0.0859], ["Hf", 0.9745, 0.107, 0.1161], ["Hf", 0.246, 0.214, 0.9902], ["Hf", 0.4518, 0.4439, 0.1836], ["O", 0.4125, 0.5384, 0.6459], ["O", 0.3826, 0.2878, 0.0978], ["Hf", 0.3439, 0.035, 0.7545], ["Hf", 0.8041, 0.2741, 0.7303], ["O", 0.1406, 0.3046, 0.8448], ["O", 0.7872, 0.8074, 0.434], ["O", 0.2436, 0.9362, 0.8658], ["O", 0.2072, 0.7165, 0.9679], ["Hf", 0.7174, 0.3138, 0.1837], ["O", 0.9503, 0.1592, 0.7436], ["Hf", 0.5565, 0.7861, 0.0897], ["Al", 0.996, 0.1331, 0.4114], ["O", 0.3542, 0.2114, 0.8318], ["O", 0.2417, 0.377, 0.6164], ["O", 0.0444, 0.901, 0.7017], ["O", 0.0054, 0.4438, 0.3208], ["O", 0.7489, 0.5787, 0.765], ["Hf", 0.7453, 0.9568, 0.331], ["O", 0.8807, 0.0254, 0.4617], ["Hf", 0.0262, 0.6341, 0.3401], ["O", 0.0978, 0.9724, 0.1757], ["O", 0.9077, 0.5774, 0.4798], ["Hf", 0.7044, 0.6577, 0.3346], ["O", 0.5485, 0.293, 0.2705], ["O", 0.8552, 0.7486, 0.6673], ["O", 0.989, 0.2621, 0.5116], ["O", 0.885, 0.2873, 0.1077], ["Hf", 0.9381, 0.6751, 0.0417], ["O", 0.6608, 0.8471, 0.9394], ["O", 0.31, 0.483, 0.9], ["O", 0.6739, 0.8146, 0.2292], ["O", 0.313, 0.0628, 0.0806], ["Hf", 0.3707, 0.3914, 0.7664], ["O", 0.5555, 0.6695, 0.7485], ["O", 0.0029, 0.8334, 0.9449], ["O", 0.6181, 0.4349, 0.0834], ["Al", 0.1313, 0.8961, 0.3167], ["O", 0.8545, 0.0139, 0.2091], ["O", 0.4746, 0.1089, 0.5814], ["Al", 0.3324, 0.6159, 0.9889], ["O", 0.5271, 0.6374, 0.2409], ["O", 0.2202, 0.1192, 0.6312], ["Hf", 0.3255, 0.702, 0.2824], ["O", 0.3773, 0.4301, 0.3438], ["O", 0.3158, 0.5627, 0.1428], ["O", 0.8928, 0.6857, 0.2233], ["O", 0.3889, 0.6785, 0.4607], ["O", 0.5956, 0.0568, 0.3365], ["O", 0.3507, 0.9148, 0.6086], ["Hf", 0.3167, 0.4988, 0.4908], ["O", 0.9747, 0.3967, 0.719], ["O", 0.5984, 0.8646, 0.6359], ["O", 0.1467, 0.7513, 0.2211], ["O", 0.7681, 0.6433, 0.0013], ["O", 0.5407, 0.9743, 0.094], ["Hf", 0.9974, 0.4087, 0.9203], ["Hf", 0.6064, 0.5098, 0.6327], ["Hf", 0.1028, 0.2603, 0.667], ["Hf", 0.9603, 0.9966, 0.8433], ["O", 0.3017, 0.7271, 0.7449], ["O", 0.6821, 0.1683, 0.8185], ["Hf", 0.7026, 0.778, 0.7674], ["Hf", 0.8618, 0.392, 0.4305], ["O", 0.8454, 0.0538, 0.978], ["Hf", 0.6499, 0.5212, 0.9238], ["O", 0.0206, 0.2066, 0.2709], ["Hf", 0.6263, 0.0466, 0.6786], ["O", 0.3847, 0.1474, 0.355], ["O", 0.1126, 0.3057, 0.0711], ["Hf", 0.3051, 0.0353, 0.4721], ["O", 0.7509, 0.4782, 0.2981], ["O", 0.1978, 0.5889, 0.3835], ["Hf", 0.1323, 0.7496, 0.7925], ["O", 0.5132, 0.0118, 0.825], ["O", 0.5555, 0.4127, 0.7996], ["O", 0.0868, 0.0817, 0.9632], ["O", 0.7625, 0.2533, 0.3595], ["O", 0.7749, 0.4148, 0.5988], ["O", 0.7066, 0.1813, 0.5829], ["Hf", 0.6597, 0.0416, 0.9602], ["O", 0.1234, 0.033, 0.4201], ["O", 0.7882, 0.9578, 0.7527], ["O", 0.9989, 0.5039, 0.0841], ["Hf", 0.5691, 0.2181, 0.4481], ["Hf", 0.4692, 0.1278, 0.1841], ["Al", 0.0156, 0.3597, 0.1863], ["O", 0.0424, 0.805, 0.425], ["O", 0.9959, 0.5912, 0.8664], ["O", 0.2937, 0.886, 0.3533], ["O", 0.5248, 0.3694, 0.5376], ["O", 0.5007, 0.6317, 0.9844], ["O", 0.0822, 0.6464, 0.6511], ["Hf", 0.9302, 0.8685, 0.5504]]}, "structure_after_r2scan": {"lattice_angstrom": [[10.829, -0.242, -0.25], [-0.242, 10.928, 0.159], [-0.25, 0.159, 10.959]], "sites_fractional": [["O", 0.616, 0.6086, 0.5076], ["Hf", 0.9185, 0.5703, 0.6625], ["Hf", 0.4326, 0.7356, 0.6453], ["Hf", 0.2013, 0.8957, 0.0493], ["O", 0.904, 0.3213, 0.8985], ["O", 0.3639, 0.8134, 0.1227], ["O", 0.6271, 0.191, 0.0873], ["Hf", 0.9833, 0.1265, 0.1118], ["Hf", 0.2494, 0.2057, 0.9863], ["Hf", 0.4437, 0.4484, 0.1836], ["O", 0.4083, 0.5344, 0.6496], ["O", 0.3765, 0.2909, 0.1014], ["Hf", 0.3491, 0.0352, 0.7554], ["Hf", 0.8157, 0.2911, 0.7407], ["O", 0.1634, 0.2916, 0.8208], ["O", 0.7727, 0.8018, 0.448], ["O", 0.2437, 0.9311, 0.8642], ["O", 0.1869, 0.7151, 0.9733], ["Hf", 0.7123, 0.3279, 0.1887], ["O", 0.9525, 0.1576, 0.7301], ["Hf", 0.549, 0.7968, 0.1007], ["Al", 0.9883, 0.1234, 0.3842], ["O", 0.3625, 0.2044, 0.8394], ["O", 0.2321, 0.3775, 0.6022], ["O", 0.0324, 0.912, 0.7069], ["O", 0.9971, 0.453, 0.3041], ["O", 0.7446, 0.4693, 0.7836], ["Hf", 0.7539, 0.9573, 0.3406], ["O", 0.8901, 0.0083, 0.4795], ["Hf", 0.0211, 0.6406, 0.32], ["O", 0.0904, 0.9774, 0.1691], ["O", 0.9108, 0.5872, 0.4687], ["Hf", 0.6878, 0.6554, 0.3518], ["O", 0.5438, 0.2957, 0.2737], ["O", 0.8308, 0.7285, 0.681], ["O", 0.988, 0.2535, 0.488], ["O", 0.8757, 0.2932, 0.1309], ["Hf", 0.9523, 0.6704, 0.0152], ["O", 0.6546, 0.8573, 0.9591], ["O", 0.27, 0.4845, 0.8979], ["O", 0.6876, 0.8168, 0.2319], ["O", 0.3146, 0.0597, 0.0835], ["Hf", 0.3399, 0.388, 0.7686], ["O", 0.5814, 0.6463, 0.7616], ["O", 0.0078, 0.8403, 0.9387], ["O", 0.6109, 0.4533, 0.0866], ["Al", 0.1271, 0.9021, 0.3107], ["O", 0.8832, 0.0544, 0.2546], ["O", 0.4741, 0.0917, 0.5869], ["Al", 0.3168, 0.6205, 0.9807], ["O", 0.5175, 0.6522, 0.2494], ["O", 0.2263, 0.118, 0.6269], ["Hf", 0.3223, 0.7081, 0.2836], ["O", 0.3874, 0.444, 0.3481], ["O", 0.3093, 0.5639, 0.1381], ["O", 0.9011, 0.6824, 0.1843], ["O", 0.3833, 0.6871, 0.471], ["O", 0.6061, 0.0539, 0.3462], ["O", 0.3339, 0.8987, 0.6209], ["Hf", 0.3144, 0.5025, 0.4868], ["O", 0.9954, 0.404, 0.6951], ["O", 0.5854, 0.859, 0.6652], ["O", 0.1466, 0.7609, 0.2114], ["O", 0.7775, 0.6543, 0.9391], ["O", 0.545, 0.9818, 0.1088], ["Hf", 0.0553, 0.4195, 0.8986], ["Hf", 0.6035, 0.4846, 0.6404], ["Hf", 0.0964, 0.2446, 0.6429], ["Hf", 0.9578, 0.0066, 0.8428], ["O", 0.3078, 0.7087, 0.7729], ["O", 0.6929, 0.1747, 0.8221], ["Hf", 0.7077, 0.7849, 0.7977], ["Hf", 0.8689, 0.3941, 0.4263], ["O", 0.8478, 0.0497, 0.9932], ["Hf", 0.623, 0.5312, 0.9186], ["O", 0.0537, 0.2212, 0.262], ["Hf", 0.632, 0.0478, 0.6876], ["O", 0.3932, 0.1381, 0.3598], ["O", 0.1105, 0.2996, 0.0551], ["Hf", 0.3045, 0.026, 0.4764], ["O", 0.7415, 0.4889, 0.3033], ["O", 0.1941, 0.5909, 0.3742], ["Hf", 0.1367, 0.766, 0.7894], ["O", 0.5181, 0.0176, 0.8341], ["O", 0.5187, 0.4121, 0.8198], ["O", 0.093, 0.0813, 0.9621], ["O", 0.7562, 0.2608, 0.3634], ["O", 0.7809, 0.4207, 0.5825], ["O", 0.7101, 0.1789, 0.5861], ["Hf", 0.6594, 0.0535, 0.9716], ["O", 0.1253, 0.0345, 0.4106], ["O", 0.7843, 0.9572, 0.7691], ["O", 0.0197, 0.5041, 0.0629], ["Hf", 0.572, 0.2129, 0.4506], ["Hf", 0.4688, 0.1291, 0.1894], ["Al", 0.0231, 0.3684, 0.1745], ["O", 0.0254, 0.8093, 0.4015], ["O", 0.0107, 0.6006, 0.838], ["O", 0.2902, 0.8852, 0.3551], ["O", 0.5166, 0.3494, 0.5517], ["O", 0.4859, 0.6439, 0.9858], ["O", 0.0608, 0.695, 0.6285], ["Hf", 0.9352, 0.8412, 0.5535]]}, "run_times": ["r²SCAN and HSE06 on the channel's crystal in our DFT code (8 atoms): 322 s on 16 vCPUs (Intel Xeon).", "melt, quench and vibrations of the glass with PET-MAD, 6 runs (103 atoms): 2,058 to 2,235 s each on 4 vCPUs (AMD EPYC).", "r²SCAN relaxation of the glass in our DFT code, 6 runs (103 atoms): 117 to 565 s each on 16 vCPUs (AMD EPYC, Intel Xeon).", "levels of the glass in our DFT code, once with HSE06 and twice with dielectric-dependent PBE0, 6 runs (103 atoms): 446 to 1,844 s each on 16 vCPUs (AMD EPYC, Intel Xeon).", "melt and quench of the insulator on the channel with PET-MAD, 10 runs (230 atoms): 615 to 1,079 s each on 16 vCPUs (AMD EPYC, Intel Xeon).", "r²SCAN relaxation of the stack in our DFT code, 10 runs (230 atoms): 261 to 886 s each on 16 vCPUs (AMD EPYC, Intel Xeon)."]}